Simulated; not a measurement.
{"film": "amorphous SiO₂ with one OH group to six Si", "gas": "H₂", "bond": "Si–O", "reaction": "Si–O + H₂ → Si–H + H–O", "method": "Plane-wave PAW DFT in VASP 6.6.1, at Γ, in fixed periodic cells with one molecule and no spin. The learned potential PET-MAD, with D3(BJ), proposed paths from each bond's roomiest sides, chose the bonds that DFT repeats, and chose the optimiser's steps. r²SCAN+rVV10 converged every minimum and saddle on its own forces at 400 eV, and relaxed down both sides of each saddle. Vibrations, and the energies that an outcome or a doubt quotes, are also at those settings. The other energies are single points at those structures, at 600 eV and with harder PAW datasets for most non-metals, in r²SCAN+rVV10, r²SCAN, rev-vdW-DF2 and PBE0-D3(BJ), of which the last three may prefer other structures. The top and the products were also tried as a triplet and with opposed spins, in r²SCAN+rVV10.", "cells": "The film is modelled by 5 periodic cells, with no surface, which were chosen from 12 for a low energy and a wide gap. Each was built from chosen groups, with no dangling bond, by Wooten, Winer and Weaire's bond switching on our own rough springs, at a chosen 2.15 g/cm³, so its chemistry is assumed, and a deposited film has more defects. The learned potential PET-MAD-S 1.6 then relaxed each, with or without a brief anneal, and kept whichever of 60 or more local disturbances lowered it, and r²SCAN+rVV10 relaxed it to zero stress. This record uses 3 of them, with their atoms relaxed again in VASP.", "atoms_in_a_cell": {"Si": 36, "O": 75, "H": 6}, "check_against_measurements": "These reactions missed our check against the literature, which is thin, and covers only H₂O and H₂ at Si–O, Ge–O, Si–Si and Si–N. With zero-point energies, r²SCAN+rVV10's lowest energies of reaction were 0.5 to 1.6 eV under four measured enthalpies, in silica, a sodium silicate and amorphous silicon, with one sign right. That mean error of 1.1 eV, or 530% of their size, misses both our first mark of 35% and the looser 0.3 eV that replaced it. Looking afterwards, we found each measured value between our lowest and typical ones, so these quickly made cells' most strained bonds are probably weaker than those that such measurements see. Only two of three measured orders were right, as H₂ came out harder to free from silicon than from its nitride. Two barriers met their mark of 25% on average, which says little: H₂'s release from silicon was 36% too high, and SiO₂'s typical barrier for H₂O matched a value that a model only extrapolates from the growth of cracks.", "known_errors": "In 14 such reactions of small molecules, all four functionals put the top too low against CCSD(T), by 0.16 to 0.23 eV on average (12 to 18%). So their agreement doesn't bound the error, and a rate may be 10³ to 10⁴ times too high at 25 °C, though tunnelling would raise the true one. Their energies of reaction were 0.03 to 0.05 eV off (4 to 8%). At 26 bonds in films, none of them a sulphide or selenide, our second DFT code agreed in r²SCAN+rVV10 to about 0.01 eV (1 to 2%). So did a 2×2×2 mesh, but for In₂O₃ and silicon's Si–Si, where it was 0.05 to 0.08 eV higher (3 to 13%). The search can miss the molecule's lowest pose near a bond, which leaves a barrier too low. The rest is by the learned potential. In a cell twice as wide, tops moved by 0.05 eV on average (3%) and products by 0.08 eV (13%), mostly down. The choice of random bonds leaves a typical value unsure by about 0.2 eV (11% of a top, and 27% of an energy of reaction), and a lowest value depends on these cells' few most strained bonds. In eight cases of silicon's compounds with no metal, a search with twice the effort moved no lowest or median top or energy of reaction by over 0.07 eV (7% of their mean size).", "definitions": "The molecule H–Y splits across one of the film's bonds M–X, to give M–Y and X–H. Here M is Si, X is O, and Y is the molecule's other H. Energies over the free gas include the strain of making room in a cell of fixed volume, which a surface would spare, and which can outweigh the bonds' own energies in a dense film or for a large molecule. The molecule reacts alone, inside the film. A second molecule, a surface, a charge or a radical can lower the barrier greatly. Other reactions, as where H goes to an atom that isn't bonded to M, weren't searched, and may be easier or end lower. These products too may lie lower once they have moved further apart. The top is the path's highest saddle, and the barrier counts from the lowest minimum found before it, which is usually the intact molecule near the bond or bound to M. Its way through the film to that minimum isn't included, and may be the slower step. The potential also proposed other forms of the molecule and of the products near the path's two ends, and the ways between those and the path weren't followed. The energy of reaction is that of the products' lowest form found. Where the film relaxed lower once the gas was taken away, energies count from that. Rates are for one bond, by harmonic transition-state theory, with no tunnelling or back reaction. Only the molecule, M, X and X's own H vibrate, none more softly than 60 cm⁻¹. A prefactor goes with the barrier as given, and so holds the zero-point term. The rate at 1 bar is the rate once there times the chance that a molecule is there, in equilibrium with an ideal gas, and free energies have each gas at 1 bar. The film needn't last at these temperatures.", "search": "The cells have 414 such bonds. The potential searched 24 at random, and 24 more whose tops or products were their cell's lowest in a quicker look at the rest. At the random ones it found a saddle at 24. Those counts aren't DFT's. At each bond with a barrier the potential then tried eight more poses of the intact molecule, and any in which the film had moved far or settled was passed over. DFT relaxed the lowest if it looked likely to add at least 0.08 eV and a tenth to the barrier, beyond any lasting change of the film at the path's start. ", "summary_eV": {"the lowest top over the free gas": {"r²SCAN+rVV10": 2.05, "r²SCAN": 2.12, "rev-vdW-DF2": 2.04, "PBE0-D3(BJ)": 1.99}, "the barrier at the bond with the lowest top": {"r²SCAN+rVV10": 2.16, "r²SCAN": 2.15, "rev-vdW-DF2": 2.16, "PBE0-D3(BJ)": 2.12}, "the lowest energy of reaction": {"r²SCAN+rVV10": 0.58, "r²SCAN": 0.67, "rev-vdW-DF2": 0.54, "PBE0-D3(BJ)": 0.51}, "a typical top over the free gas": {"r²SCAN+rVV10": 2.64, "r²SCAN": 2.73, "rev-vdW-DF2": 2.45, "PBE0-D3(BJ)": 2.58, "note": "It's over 3 bonds."}, "a typical barrier": {"r²SCAN+rVV10": 2.53, "r²SCAN": 2.54, "rev-vdW-DF2": 2.35, "PBE0-D3(BJ)": 2.51, "note": "It's over 3 bonds."}, "a typical energy of reaction": {"r²SCAN+rVV10": 1.38, "r²SCAN": 1.47, "rev-vdW-DF2": 1.2, "PBE0-D3(BJ)": 1.28, "note": "It's over 3 bonds."}}, "methods_agree_on": {"the sign of the lowest energy of reaction": true, "the sign of a typical energy of reaction": true, "the order of the bonds' tops": false, "the order of their energies of reaction": true}, "bonds": [{"cell": 1, "atoms_M_and_X": [12, 45], "chosen_for": "a low top", "outcome": "The path has one saddle. The barrier counts from another minimum of the molecule's, which lies 0.02 eV under the path's start.", "over_the_free_gas_and_the_bare_film_eV": {"before the top": {"r²SCAN+rVV10": -0.11, "r²SCAN": -0.02, "rev-vdW-DF2": -0.12, "PBE0-D3(BJ)": -0.13}, "top": {"r²SCAN+rVV10": 2.05, "r²SCAN": 2.12, "rev-vdW-DF2": 2.04, "PBE0-D3(BJ)": 1.99}, "products": {"r²SCAN+rVV10": 0.82, "r²SCAN": 0.9, "rev-vdW-DF2": 0.82, "PBE0-D3(BJ)": 0.72}}, "barrier_eV": {"r²SCAN+rVV10": 2.16, "r²SCAN": 2.15, "rev-vdW-DF2": 2.16, "PBE0-D3(BJ)": 2.12}, "r²SCAN+rVV10": {"zero-point_energies_to_add_eV": {"before the top": 0.04, "top": 0.1, "products": 0.25}, "top's_imaginary_wavenumber_with_the_rest_of_the_film_held_per_cm": 1000, "bare_film": {"M's_neighbours_Å": "O 1.61, O 1.63, O 1.63, O 1.63", "X's_neighbours_Å": "Si 1.63, Si 1.63", "angles_at_X_from_M_degrees": [138], "distances_Å": {"M–X": 1.63}, "Bader_charges": {"M": 3.26, "X": -1.63}, "gap_at_Γ_eV": {"r²SCAN+rVV10": 6.21, "PBE0-D3(BJ)": 8.26}}, "before the top": {"distances_Å": {"M–X": 1.63, "M–Y": 4.23, "Y–H": 0.75, "X–H": 4.33}, "Bader_charges": {"M": 3.26, "X": -1.63, "Y": 0.0, "H": 0.0}, "Y's_neighbours_Å": "H 0.75", "gap_at_Γ_eV": {"r²SCAN+rVV10": 6.25, "PBE0-D3(BJ)": 8.3}}, "top": {"distances_Å": {"M–X": 1.93, "M–Y": 1.66, "Y–H": 0.97, "X–H": 1.26}, "Bader_charges": {"M": 3.22, "X": -1.54, "Y": -0.48, "H": 0.44}, "gap_at_Γ_eV": {"r²SCAN+rVV10": 6.17, "PBE0-D3(BJ)": 8.11}}, "products": {"distances_Å": {"M–X": 2.53, "M–Y": 1.46, "Y–H": 2.41, "X–H": 0.97}, "Bader_charges": {"M": 3.12, "X": -1.47, "Y": -0.65, "H": 0.66}, "Y's_neighbours_Å": "Si 1.46", "gap_at_Γ_eV": {"r²SCAN+rVV10": 6.08, "PBE0-D3(BJ)": 8.02}}, "atoms_about_M_at_the_top_Å": "Si(M) 0.00 0.00 0.00; O 1.47 0.66 -0.02; O -1.29 0.94 -0.35; O 0.04 -0.91 -1.36; H(Y) -0.12 -1.49 0.73; H(H) -0.18 -0.92 1.51; O(X) -0.21 0.28 1.90; H -1.54 1.65 0.27; H -2.88 -0.02 -0.32; Si -0.01 0.96 3.36; O 1.23 1.99 3.39; O -1.30 1.91 3.65; O 0.10 -0.22 4.46", "rates": {"25 °C": {"log10_prefactor_per_s": 10.1, "log10_rate_once_there_per_s": -26.3, "log10_rate_at_1_bar_per_s": -28.7, "its_range_over_the_methods": [-29.9, -27.6], "free_energy_of_reaction_eV": 1.37}, "400 °C": {"log10_prefactor_per_s": 10.1, "log10_rate_once_there_per_s": -6.0, "log10_rate_at_1_bar_per_s": -8.8, "its_range_over_the_methods": [-9.4, -8.4], "free_energy_of_reaction_eV": 1.84}, "900 °C": {"log10_prefactor_per_s": 10.0, "log10_rate_once_there_per_s": 0.7, "log10_rate_at_1_bar_per_s": -2.1, "its_range_over_the_methods": [-2.4, -1.8], "free_energy_of_reaction_eV": 2.47}}}}, {"cell": 2, "atoms_M_and_X": [14, 97], "chosen_for": "being typical", "outcome": "The path has one saddle. The barrier counts from another minimum of the molecule's, which lies 0.40 eV under the path's start. The products' lowest form is 0.05 eV under the path's own end.", "over_the_free_gas_and_the_bare_film_eV": {"before the top": {"r²SCAN+rVV10": -0.03, "r²SCAN": 0.06, "rev-vdW-DF2": 0.0, "PBE0-D3(BJ)": -0.06}, "top": {"r²SCAN+rVV10": 2.65, "r²SCAN": 2.72, "rev-vdW-DF2": 2.43, "PBE0-D3(BJ)": 2.58}, "products": {"r²SCAN+rVV10": 1.29, "r²SCAN": 1.36, "rev-vdW-DF2": 1.08, "PBE0-D3(BJ)": 1.16}}, "barrier_eV": {"r²SCAN+rVV10": 2.68, "r²SCAN": 2.67, "rev-vdW-DF2": 2.43, "PBE0-D3(BJ)": 2.64}, "r²SCAN+rVV10": {"zero-point_energies_to_add_eV": {"before the top": 0.07, "top": 0.13, "products": 0.24}, "top's_imaginary_wavenumber_with_the_rest_of_the_film_held_per_cm": 829, "bare_film": {"M's_neighbours_Å": "O 1.60, O 1.61, O 1.61, O 1.63", "X's_neighbours_Å": "Si 1.60, Si 1.61", "angles_at_X_from_M_degrees": [157], "distances_Å": {"M–X": 1.61}, "Bader_charges": {"M": 3.28, "X": -1.63}, "gap_at_Γ_eV": {"r²SCAN+rVV10": 6.28, "PBE0-D3(BJ)": 8.32}}, "before the top": {"distances_Å": {"M–X": 1.61, "M–Y": 5.05, "Y–H": 0.74, "X–H": 4.75}, "Bader_charges": {"M": 3.28, "X": -1.64, "Y": 0.03, "H": -0.03}, "Y's_neighbours_Å": "H 0.74", "gap_at_Γ_eV": {"r²SCAN+rVV10": 6.25, "PBE0-D3(BJ)": 8.29}}, "top": {"distances_Å": {"M–X": 1.89, "M–Y": 1.62, "Y–H": 1.15, "X–H": 1.11}, "Bader_charges": {"M": 3.21, "X": -1.52, "Y": -0.59, "H": 0.55}, "gap_at_Γ_eV": {"r²SCAN+rVV10": 5.61, "PBE0-D3(BJ)": 7.43}}, "products": {"distances_Å": {"M–X": 3.18, "M–Y": 1.46, "Y–H": 3.33, "X–H": 0.97}, "Bader_charges": {"M": 3.12, "X": -1.45, "Y": -0.65, "H": 0.65}, "Y's_neighbours_Å": "Si 1.46", "gap_at_Γ_eV": {"r²SCAN+rVV10": 6.14, "PBE0-D3(BJ)": 8.19}}, "atoms_about_M_at_the_top_Å": "Si(M) 0.00 0.00 0.00; H(Y) 0.19 1.25 1.02; O 0.28 -0.98 1.29; O -1.55 0.47 -0.35; O 0.29 -1.10 -1.21; H(H) 1.02 1.53 0.29; O(X) 1.38 1.11 -0.68; Si 1.88 2.19 -1.82; O -1.65 1.67 2.73; O 0.64 2.64 -2.73; O -0.68 3.71 1.15; Si -1.18 3.22 2.63; O 2.47 3.45 -0.98; O 3.04 1.60 -2.78", "rates": {"25 °C": {"log10_prefactor_per_s": 10.5, "log10_rate_once_there_per_s": -34.7, "log10_rate_at_1_bar_per_s": -39.4, "its_range_over_the_methods": [-40.8, -35.8], "free_energy_of_reaction_eV": 1.83}, "400 °C": {"log10_prefactor_per_s": 10.6, "log10_rate_once_there_per_s": -9.5, "log10_rate_at_1_bar_per_s": -13.9, "its_range_over_the_methods": [-14.5, -12.3], "free_energy_of_reaction_eV": 2.3}, "900 °C": {"log10_prefactor_per_s": 10.4, "log10_rate_once_there_per_s": -1.1, "log10_rate_at_1_bar_per_s": -5.2, "its_range_over_the_methods": [-5.5, -4.3], "free_energy_of_reaction_eV": 2.91}}}}, {"cell": 2, "atoms_M_and_X": [16, 64], "chosen_for": "low products", "outcome": "The path has one saddle. The products' lowest form is 0.54 eV under the path's own end.", "over_the_free_gas_and_the_bare_film_eV": {"before the top": {"r²SCAN+rVV10": 0.18, "r²SCAN": 0.29, "rev-vdW-DF2": 0.25, "PBE0-D3(BJ)": 0.19}, "top": {"r²SCAN+rVV10": 2.51, "r²SCAN": 2.61, "rev-vdW-DF2": 2.47, "PBE0-D3(BJ)": 2.46}, "products": {"r²SCAN+rVV10": 0.58, "r²SCAN": 0.67, "rev-vdW-DF2": 0.54, "PBE0-D3(BJ)": 0.51}}, "barrier_eV": {"r²SCAN+rVV10": 2.33, "r²SCAN": 2.32, "rev-vdW-DF2": 2.22, "PBE0-D3(BJ)": 2.27}, "r²SCAN+rVV10": {"zero-point_energies_to_add_eV": {"before the top": 0.14, "top": 0.14, "products": 0.24}, "top's_imaginary_wavenumber_with_the_rest_of_the_film_held_per_cm": 1061, "bare_film": {"M's_neighbours_Å": "O 1.60, O 1.61, O 1.62, O 1.63", "X's_neighbours_Å": "Si 1.63, Si 1.63", "angles_at_X_from_M_degrees": [125], "distances_Å": {"M–X": 1.63}, "Bader_charges": {"M": 3.26, "X": -1.64}, "gap_at_Γ_eV": {"r²SCAN+rVV10": 6.28, "PBE0-D3(BJ)": 8.32}}, "before the top": {"distances_Å": {"M–X": 1.63, "M–Y": 3.44, "Y–H": 0.74, "X–H": 2.56}, "Bader_charges": {"M": 3.26, "X": -1.64, "Y": 0.05, "H": -0.05}, "Y's_neighbours_Å": "H 0.74", "gap_at_Γ_eV": {"r²SCAN+rVV10": 6.34, "PBE0-D3(BJ)": 8.38}}, "top": {"distances_Å": {"M–X": 1.82, "M–Y": 1.7, "Y–H": 1.18, "X–H": 1.11}, "Bader_charges": {"M": 3.21, "X": -1.55, "Y": -0.61, "H": 0.56}, "gap_at_Γ_eV": {"r²SCAN+rVV10": 5.32, "PBE0-D3(BJ)": 7.07}}, "products": {"distances_Å": {"M–X": 4.37, "M–Y": 1.46, "Y–H": 3.46, "X–H": 0.97}, "Bader_charges": {"M": 3.12, "X": -1.46, "Y": -0.66, "H": 0.66}, "Y's_neighbours_Å": "Si 1.46", "gap_at_Γ_eV": {"r²SCAN+rVV10": 6.21, "PBE0-D3(BJ)": 8.13}}, "atoms_about_M_at_the_top_Å": "Si(M) 0.00 0.00 0.00; O 1.14 0.27 1.13; O 0.20 0.42 -1.58; O 0.10 -1.65 -0.14; H(Y) -0.58 1.59 0.23; O(X) -1.70 -0.13 0.63; H(H) -1.52 0.96 0.60; Si 1.20 1.53 2.15; Si -0.09 1.85 -2.30; Si -0.89 -2.74 -0.79; Si -2.98 -0.78 -0.22; O -0.30 1.80 2.70; O -2.42 -2.17 -0.81; O 0.75 3.04 -1.61; O -1.68 2.18 -2.25; O -3.31 0.26 -1.41; O 1.76 2.85 1.41; O -2.76 2.22 1.57; Si -1.65 2.69 2.67; O -4.28 -0.89 0.71", "rates": {"25 °C": {"log10_prefactor_per_s": 12.4, "log10_rate_once_there_per_s": -26.9, "log10_rate_at_1_bar_per_s": -37.3, "its_range_over_the_methods": [-39.0, -36.5], "free_energy_of_reaction_eV": 1.12}, "400 °C": {"log10_prefactor_per_s": 12.2, "log10_rate_once_there_per_s": -5.2, "log10_rate_at_1_bar_per_s": -13.0, "its_range_over_the_methods": [-13.7, -12.6], "free_energy_of_reaction_eV": 1.57}, "900 °C": {"log10_prefactor_per_s": 12.0, "log10_rate_once_there_per_s": 2.0, "log10_rate_at_1_bar_per_s": -4.7, "its_range_over_the_methods": [-5.1, -4.5], "free_energy_of_reaction_eV": 2.17}}}}, {"cell": 3, "atoms_M_and_X": [8, 46], "chosen_for": "a low top", "outcome": "The path has one saddle.", "over_the_free_gas_and_the_bare_film_eV": {"before the top": {"r²SCAN+rVV10": -0.13, "r²SCAN": -0.04, "rev-vdW-DF2": -0.18, "PBE0-D3(BJ)": -0.15}, "top": {"r²SCAN+rVV10": 2.13, "r²SCAN": 2.22, "rev-vdW-DF2": 2.09, "PBE0-D3(BJ)": 2.1}, "products": {"r²SCAN+rVV10": 0.75, "r²SCAN": 0.85, "rev-vdW-DF2": 0.74, "PBE0-D3(BJ)": 0.66}}, "barrier_eV": {"r²SCAN+rVV10": 2.26, "r²SCAN": 2.26, "rev-vdW-DF2": 2.27, "PBE0-D3(BJ)": 2.24}, "r²SCAN+rVV10": {"zero-point_energies_to_add_eV": {"before the top": 0.05, "top": 0.11, "products": 0.24}, "top's_imaginary_wavenumber_with_the_rest_of_the_film_held_per_cm": 1080, "bare_film": {"M's_neighbours_Å": "O 1.61, O 1.63, O 1.63, O 1.64", "X's_neighbours_Å": "Si 1.64, Si 1.64", "angles_at_X_from_M_degrees": [120], "distances_Å": {"M–X": 1.64}, "Bader_charges": {"M": 3.26, "X": -1.62}, "gap_at_Γ_eV": {"r²SCAN+rVV10": 6.12, "PBE0-D3(BJ)": 8.18}}, "before the top": {"distances_Å": {"M–X": 1.64, "M–Y": 5.68, "Y–H": 0.75, "X–H": 5.42}, "Bader_charges": {"M": 3.26, "X": -1.62, "Y": -0.01, "H": 0.02}, "Y's_neighbours_Å": "H 0.75", "gap_at_Γ_eV": {"r²SCAN+rVV10": 6.1, "PBE0-D3(BJ)": 8.17}}, "top": {"distances_Å": {"M–X": 1.93, "M–Y": 1.65, "Y–H": 0.99, "X–H": 1.25}, "Bader_charges": {"M": 3.22, "X": -1.53, "Y": -0.5, "H": 0.45}, "gap_at_Γ_eV": {"r²SCAN+rVV10": 5.95, "PBE0-D3(BJ)": 7.9}}, "products": {"distances_Å": {"M–X": 2.81, "M–Y": 1.45, "Y–H": 2.75, "X–H": 0.97}, "Bader_charges": {"M": 3.13, "X": -1.47, "Y": -0.64, "H": 0.67}, "Y's_neighbours_Å": "Si 1.45", "gap_at_Γ_eV": {"r²SCAN+rVV10": 5.98, "PBE0-D3(BJ)": 8.01}}, "atoms_about_M_at_the_top_Å": "Si(M) 0.00 0.00 0.00; O 1.42 -0.62 0.50; O -1.35 -0.66 0.64; O -0.12 -0.61 -1.53; H(Y) 0.08 1.45 -0.78; H(H) 0.11 1.77 0.16; O(X) 0.02 1.38 1.34; Si 0.84 1.57 2.74; O 2.21 0.73 2.64; O -0.02 0.98 3.96; O -0.99 3.41 -2.54; O 1.13 3.11 3.05", "rates": {"25 °C": {"log10_prefactor_per_s": 10.3, "log10_rate_once_there_per_s": -27.9, "log10_rate_at_1_bar_per_s": -30.2, "its_range_over_the_methods": [-31.7, -29.5], "free_energy_of_reaction_eV": 1.29}, "400 °C": {"log10_prefactor_per_s": 10.3, "log10_rate_once_there_per_s": -6.7, "log10_rate_at_1_bar_per_s": -9.6, "its_range_over_the_methods": [-10.2, -9.3], "free_energy_of_reaction_eV": 1.73}, "900 °C": {"log10_prefactor_per_s": 10.1, "log10_rate_once_there_per_s": 0.4, "log10_rate_at_1_bar_per_s": -2.6, "its_range_over_the_methods": [-2.9, -2.4], "free_energy_of_reaction_eV": 2.33}}}}, {"cell": 3, "atoms_M_and_X": [10, 83], "chosen_for": "being typical", "outcome": "The path has one saddle.", "over_the_free_gas_and_the_bare_film_eV": {"before the top": {"r²SCAN+rVV10": 0.44, "r²SCAN": 0.53, "rev-vdW-DF2": 0.47, "PBE0-D3(BJ)": 0.4}, "top": {"r²SCAN+rVV10": 2.63, "r²SCAN": 2.74, "rev-vdW-DF2": 2.53, "PBE0-D3(BJ)": 2.58}, "products": {"r²SCAN+rVV10": 1.38, "r²SCAN": 1.49, "rev-vdW-DF2": 1.21, "PBE0-D3(BJ)": 1.29}}, "barrier_eV": {"r²SCAN+rVV10": 2.19, "r²SCAN": 2.21, "rev-vdW-DF2": 2.06, "PBE0-D3(BJ)": 2.18}, "r²SCAN+rVV10": {"zero-point_energies_to_add_eV": {"before the top": 0.15, "top": 0.14, "products": 0.26}, "top's_imaginary_wavenumber_with_the_rest_of_the_film_held_per_cm": 996, "bare_film": {"M's_neighbours_Å": "O 1.59, O 1.61, O 1.62, O 1.62", "X's_neighbours_Å": "Si 1.62, Si 1.62", "angles_at_X_from_M_degrees": [131], "distances_Å": {"M–X": 1.62}, "Bader_charges": {"M": 3.27, "X": -1.63}, "gap_at_Γ_eV": {"r²SCAN+rVV10": 6.12, "PBE0-D3(BJ)": 8.18}}, "before the top": {"distances_Å": {"M–X": 1.61, "M–Y": 2.93, "Y–H": 0.74, "X–H": 2.78}, "Bader_charges": {"M": 3.27, "X": -1.63, "Y": 0.01, "H": -0.01}, "Y's_neighbours_Å": "H 0.74", "gap_at_Γ_eV": {"r²SCAN+rVV10": 6.08, "PBE0-D3(BJ)": 8.14}}, "top": {"distances_Å": {"M–X": 1.82, "M–Y": 1.63, "Y–H": 1.18, "X–H": 1.11}, "Bader_charges": {"M": 3.21, "X": -1.52, "Y": -0.6, "H": 0.56}, "gap_at_Γ_eV": {"r²SCAN+rVV10": 5.43, "PBE0-D3(BJ)": 7.25}}, "products": {"distances_Å": {"M–X": 2.39, "M–Y": 1.45, "Y–H": 2.87, "X–H": 0.99}, "Bader_charges": {"M": 3.12, "X": -1.5, "Y": -0.65, "H": 0.68}, "Y's_neighbours_Å": "Si 1.45", "gap_at_Γ_eV": {"r²SCAN+rVV10": 5.88, "PBE0-D3(BJ)": 7.8}}, "atoms_about_M_at_the_top_Å": "Si(M) 0.00 0.00 0.00; H(Y) -0.62 -1.50 -0.08; O -1.51 0.59 0.21; O 0.83 -0.33 1.38; O 0.65 1.46 -0.48; O(X) 0.87 -0.83 -1.37; H(H) 0.18 -1.59 -0.94; Si 2.40 -0.66 1.59; Si -2.97 0.10 0.65; Si 0.79 -0.60 -3.01; O -0.50 0.34 -3.13; O 3.20 -0.12 0.27; H 3.07 -1.49 -0.92; H -1.20 -2.46 2.66; O -1.33 -3.05 1.90; O 3.14 -2.15 -1.62; O 0.51 -2.04 -3.65; O -1.16 -3.44 -2.20; O 2.06 0.08 -3.71; O 0.05 -4.33 0.03", "rates": {"25 °C": {"log10_prefactor_per_s": 12.7, "log10_rate_once_there_per_s": -24.3, "log10_rate_at_1_bar_per_s": -39.2, "its_range_over_the_methods": [-41.2, -37.5], "free_energy_of_reaction_eV": 1.94}, "400 °C": {"log10_prefactor_per_s": 12.4, "log10_rate_once_there_per_s": -4.0, "log10_rate_at_1_bar_per_s": -13.8, "its_range_over_the_methods": [-14.7, -13.0], "free_energy_of_reaction_eV": 2.43}, "900 °C": {"log10_prefactor_per_s": 12.2, "log10_rate_once_there_per_s": 2.8, "log10_rate_at_1_bar_per_s": -5.2, "its_range_over_the_methods": [-5.7, -4.7], "free_energy_of_reaction_eV": 3.1}}}}, {"cell": 3, "atoms_M_and_X": [15, 61], "chosen_for": "being typical", "outcome": "The path has one saddle. The products' lowest form is 0.07 eV under the path's own end.", "over_the_free_gas_and_the_bare_film_eV": {"before the top": {"r²SCAN+rVV10": -0.09, "r²SCAN": -0.01, "rev-vdW-DF2": -0.15, "PBE0-D3(BJ)": -0.12}, "top": {"r²SCAN+rVV10": 2.64, "r²SCAN": 2.73, "rev-vdW-DF2": 2.41, "PBE0-D3(BJ)": 2.58}, "products": {"r²SCAN+rVV10": 1.48, "r²SCAN": 1.56, "rev-vdW-DF2": 1.32, "PBE0-D3(BJ)": 1.39}}, "barrier_eV": {"r²SCAN+rVV10": 2.74, "r²SCAN": 2.74, "rev-vdW-DF2": 2.55, "PBE0-D3(BJ)": 2.7}, "r²SCAN+rVV10": {"zero-point_energies_to_add_eV": {"before the top": 0.05, "top": 0.15, "products": 0.25}, "top's_imaginary_wavenumber_with_the_rest_of_the_film_held_per_cm": 956, "bare_film": {"M's_neighbours_Å": "O 1.61, O 1.61, O 1.62, O 1.62", "X's_neighbours_Å": "Si 1.61, Si 1.62", "angles_at_X_from_M_degrees": [134], "distances_Å": {"M–X": 1.61}, "Bader_charges": {"M": 3.27, "X": -1.63}, "gap_at_Γ_eV": {"r²SCAN+rVV10": 6.12, "PBE0-D3(BJ)": 8.18}}, "before the top": {"distances_Å": {"M–X": 1.61, "M–Y": 4.9, "Y–H": 0.75, "X–H": 5.14}, "Bader_charges": {"M": 3.27, "X": -1.63, "Y": 0.03, "H": -0.02}, "Y's_neighbours_Å": "H 0.75", "gap_at_Γ_eV": {"r²SCAN+rVV10": 6.07, "PBE0-D3(BJ)": 8.14}}, "top": {"distances_Å": {"M–X": 1.79, "M–Y": 1.65, "Y–H": 1.15, "X–H": 1.11}, "Bader_charges": {"M": 3.21, "X": -1.54, "Y": -0.6, "H": 0.56}, "gap_at_Γ_eV": {"r²SCAN+rVV10": 5.41, "PBE0-D3(BJ)": 7.23}}, "products": {"distances_Å": {"M–X": 3.3, "M–Y": 1.45, "Y–H": 2.16, "X–H": 0.97}, "Bader_charges": {"M": 3.13, "X": -1.48, "Y": -0.66, "H": 0.66}, "Y's_neighbours_Å": "Si 1.45", "gap_at_Γ_eV": {"r²SCAN+rVV10": 6.0, "PBE0-D3(BJ)": 7.99}}, "atoms_about_M_at_the_top_Å": "Si(M) 0.00 0.00 0.00; O 0.05 -0.08 1.62; H(Y) 1.18 -1.15 -0.06; O 0.96 1.01 -0.89; O -1.44 0.83 -0.11; O(X) -0.66 -1.39 -0.92; H(H) 0.37 -1.70 -0.66; Si 2.49 0.72 -1.35; Si -0.59 0.80 2.81; Si -2.23 1.47 -1.33; Si -1.94 -2.44 -0.78; O 3.27 -0.02 -0.14; O 2.33 -1.86 1.82; O -2.16 -2.69 0.81; O 0.04 -0.82 -3.66; Si 3.42 -1.40 0.73; O 1.65 -2.62 -2.40; O -3.17 -1.75 -1.53; O -1.41 -3.78 -1.51; O 3.46 -2.58 -0.37", "rates": {"25 °C": {"log10_prefactor_per_s": 9.7, "log10_rate_once_there_per_s": -36.5, "log10_rate_at_1_bar_per_s": -39.6, "its_range_over_the_methods": [-41.2, -35.6], "free_energy_of_reaction_eV": 2.03}, "400 °C": {"log10_prefactor_per_s": 9.9, "log10_rate_once_there_per_s": -10.6, "log10_rate_at_1_bar_per_s": -14.0, "its_range_over_the_methods": [-14.7, -12.2], "free_energy_of_reaction_eV": 2.5}, "900 °C": {"log10_prefactor_per_s": 9.8, "log10_rate_once_there_per_s": -1.9, "log10_rate_at_1_bar_per_s": -5.3, "its_range_over_the_methods": [-5.7, -4.3], "free_energy_of_reaction_eV": 3.12}}}}], "run_times": ["r²SCAN+rVV10 relaxation of the film alone, in VASP, 3 runs (117 atoms): 204 to 357 s each on 16 vCPUs (AMD EPYC, Intel Xeon).", "a search for the reaction's paths with the learned potential PET-MAD and D3(BJ), 3 runs (119 atoms): 2,840 to 4,626 s each on 8 vCPUs (AMD EPYC).", "r²SCAN+rVV10 search for the saddle and its two sides, in VASP, with the learned potential PET-MAD choosing the steps, 6 runs (119 atoms): 2,027 to 3,261 s each on 16 vCPUs (AMD EPYC, Intel Xeon).", "r²SCAN+rVV10 relaxation of the products, in VASP, with the learned potential PET-MAD choosing the steps, 6 runs (119 atoms): 198 to 352 s each on 16 vCPUs (AMD EPYC).", "r²SCAN+rVV10 relaxation of the film once the gas is taken out, in VASP, with the learned potential PET-MAD choosing the steps, 6 runs (117 atoms): 194 to 360 s each on 16 vCPUs (AMD EPYC, Intel Xeon).", "a search for the molecule's other poses with the learned potential PET-MAD and D3(BJ), 6 runs (119 atoms): 43 to 115 s each on 4 vCPUs (AMD EPYC, Intel Xeon).", "single points in r²SCAN+rVV10, then rev-vdW-DF2, then r²SCAN, then PBE0-D3(BJ), in VASP, 22 runs (2 to 119 atoms): 162 to 1,733 s each on 16 vCPUs (AMD EPYC, Intel Xeon).", "r²SCAN+rVV10 vibrations of the reacting atoms, by finite differences, in VASP, 24 runs (117 to 119 atoms): 550 to 1,541 s each on 16 vCPUs (AMD EPYC, Intel Xeon).", "r²SCAN+rVV10 single points with no spin, opposed spins and as a triplet, in VASP, 12 runs (119 atoms): 573 to 3,190 s each on 16 vCPUs (AMD EPYC, Intel Xeon).", "r²SCAN+rVV10 relaxation of the intact molecule, in VASP, with the learned potential PET-MAD choosing the steps (119 atoms): 98 s on 16 vCPUs (AMD EPYC).", "r²SCAN+rVV10 relaxation and vibrations of the free gas, in VASP (2 atoms): 198 s on 16 vCPUs (AMD EPYC)."]}